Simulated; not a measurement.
{"property": "how strain changes a hop's barrier", "host": "rutile GeO2", "formula": "GeO2", "defect": "an interstitial C", "symbol": "C_i", "method": "Plane-wave PAW DFT, in a supercell of 144 sites with one k-point away from Γ, Gaussian smearing of 0.01 eV and no symmetry, at 0 K and without vibrations, dispersion or spin–orbit coupling. The starts are the lowest form and the highest saddle of the lowest path for long-range travel that a search with elastic bands had found in r²SCAN, without strain and with an older build. r²SCAN relaxed the atoms to 0.005 eV/Å without strain, and to 0.01 at each strain of the series. The saddle, to twice those forces, came from a minimum-mode search that tested its curvature and order once but not its ends, and was mostly followed by relaxations across that mode and our own Newton steps along it. HSE06 and PBEsol each moved the atoms again, without strain. Each method has its own lattice and elastic constants, and its cutoff's middle is 570 eV in r²SCAN, 510 eV in HSE06 and 510 eV in PBEsol. Each relaxed cell was searched for lower electronic states. A strained one starts from the unstrained structure and magnetic order, so another form may come lower under strain. Dipoles come from the stress less the perfect supercell's, averaged over the defect's own symmetry. Charged formation energies have Kumagai and Oba's correction, with r²SCAN's static permittivity and its slope in the strain. Their dipoles take the band edge's own slope, in place of the program's estimated offset. A barrier is a plain difference of energies.", "known_error": "This kind missed its check against measurements. The main methods missed five measured migration volumes, all small, by 93% of their mean size on average. Only one was in a host with a gap, germanium, where r²SCAN has the right sign but over twice the size. No saddle's anisotropy was checked. A migration volume can depend on the supercell's size, mostly in oxides and Ge. In r²SCAN a larger supercell changed 13 of 77 migration volumes by over 10% and 0.5 Å³, with a median of 19% among those. Ten of them were among the 32 in oxides, and two among the five in Ge.", "definitions": "Strain and stress are positive in tension. The conventional cell's a lies along x and its b in the plane of x and y, and tensors are listed as xx, yy, zz, yz, xz and xy. The elastic dipole is minus the formation energy's slope in the strain, with the atoms' chemical potentials fixed. The relaxation volume is that energy's slope in the pressure, where 1 Å³ is 6.24 meV/GPa. It's the crystal's change of volume at a fixed number of sites. An atom's listed neighbours are only its nearest, and may leave out bonds that are over about a tenth longer. A charged defect's values depend on where its electrons go, and have the Fermi level tied to the valence band's top unless they name the conduction band. Where a strain splits either edge, dipoles and slopes take its mean. The barrier is the saddle's energy over the lowest form's, which needn't lie beside it, and leaves out the defect's formation. The migration dipole is the saddle's less the mean over the lowest form's orientations, and a positive migration volume means that pressure raises the barrier. Under biaxial strain the crystal is a film on the named plane with a free face, and under uniaxial stress a bar along the named direction with free sides, both by linear elasticity. Slopes are for the printed orientation under each equivalent plane or direction. The series takes at each sign the one that lowers the energy most, as if the defect could turn, and does so for the form and the saddle separately, so it gives the easiest copy of this hop, which needn't be enough for long-range travel. The barrier's slopes hold only while a strain splits the lowest form's orientations by less than kT.", "notes": ["The search for this path had a higher r²SCAN barrier in a larger supercell, so the barrier here, and any rate from it, probably depends on the cell's size.", "This charge needn't be the stable one at a given Fermi level.", "Without strain, one such path runs only along one line, or any equivalent one, and the search found none as low that spreads further."], "host_crystal": {"space_group": "P4_2/mnm", "a_b_c_Å": {"r²SCAN": [4.412, 4.412, 2.87], "HSE06": [4.408, 4.408, 2.861], "PBEsol": [4.428, 4.428, 2.884]}, "volume_per_atom_Å3": {"r²SCAN": 9.31, "HSE06": 9.27, "PBEsol": 9.42}, "bulk_modulus_GPa": {"r²SCAN": 241, "HSE06": 244, "PBEsol": 220}, "elastic_constants_in_r²SCAN_GPa": {"C11": 324, "C12": 181, "C13": 177, "C33": 581, "C44": 157, "C66": 259}, "band_gap_eV": {"r²SCAN": 2.5, "HSE06": 3.85, "PBEsol": 1.58}, "gap_under_pressure_meV_per_GPa": {"r²SCAN": 51.4, "HSE06": 52.8, "PBEsol": 51.4}}, "lowest_form": {"charge": 4, "net_spin_μB": 0, "structure_in_r²SCAN": {"point_group_within_0.1_Å": "m", "in_words": "One C lies between the sites, with 3 O at 1.29 Å. One Ge lies between the sites, with 4 O at 1.72 to 1.79 Å. A site of Ge, which in the perfect crystal has 6 neighbours at a mean 1.89 Å, is empty, with 3 O at 1.66 to 1.77 Å and 3 O at 1.96 to 2.00 Å from its middle. The host's other largest moves are O by 0.36 Å and O by 0.36 Å.", "nearest_atoms_Å": ["C 0.12 1.32 0.00", "Ge -0.14 -1.52 0.00", "O 0.72 1.18 -1.13", "O -1.16 1.52 0.00", "O 0.72 1.18 1.13", "O 1.53 -1.12 0.00", "O -0.88 -0.78 -1.44", "O -0.88 -0.78 1.44", "O -1.34 -2.84 0.00"]}, "Bader_charges_and_volumes_in_r²SCAN": "C +2.36 e and 2.5 Å³; Ge +2.51 e and 6.4 Å³; the perfect host's Ge +2.61 e and 5.9 Å³; the perfect host's O -1.31 e and 11.0 Å³", "elastic_dipole_eV": {"r²SCAN": [31.7, 21.6, 12.4, 0.0, 0.0, 6.9], "HSE06": [31.7, 22.6, 12.8, 0.0, 0.0, 7.0], "PBEsol": [30.4, 18.8, 10.5, 0.0, 0.0, 6.6]}, "relaxation_volume_Å3": {"r²SCAN": 16.2, "HSE06": 16.5, "PBEsol": 16.4}, "relaxation_volume_with_the_Fermi_level_at_the_conduction_band_Å3": {"r²SCAN": 49.2, "HSE06": 50.3, "PBEsol": 49.3}}, "saddle": {"charge": 4, "net_spin_μB": 0, "structure_in_r²SCAN": {"point_group_within_0.1_Å": "1", "in_words": "One C lies between the sites, with 3 O at 1.28 to 1.32 Å. The host's other largest moves are Ge by 0.80 Å, O by 0.47 Å and O by 0.42 Å.", "nearest_atoms_Å": ["C 0.00 0.00 0.00", "O 0.32 1.18 0.37", "O 0.74 -0.60 -0.87", "O -1.01 -0.75 0.39", "Ge 2.56 0.38 0.58"]}, "Bader_charges_and_volumes_in_r²SCAN": "C +2.35 e and 2.3 Å³", "elastic_dipole_eV": {"r²SCAN": [26.8, 21.7, 28.9, -0.9, 1.7, -9.9], "HSE06": [27.2, 22.7, 29.5, -1.1, 1.7, -10.4], "PBEsol": [24.8, 20.1, 26.7, -0.6, 1.5, -9.2]}, "relaxation_volume_Å3": {"r²SCAN": 16.6, "HSE06": 16.8, "PBEsol": 16.8}, "relaxation_volume_with_the_Fermi_level_at_the_conduction_band_Å3": {"r²SCAN": 49.6, "HSE06": 50.6, "PBEsol": 49.7}}, "hop": {"largest_moves_between_its_ends": "Ge by (1.6, 0.2, -0.1) Å and C by (1.1, -0.1, 0.7) Å", "barrier_eV": {"r²SCAN": 1.29, "HSE06": 1.29, "PBEsol": 1.19}, "migration_dipole_eV": {"r²SCAN": [0.2, -4.9, 16.5, -0.9, 1.7, -9.9], "HSE06": [0.0, -4.5, 16.7, -1.1, 1.7, -10.4], "PBEsol": [0.1, -4.5, 16.2, -0.6, 1.5, -9.2]}, "migration_volume_Å3": {"r²SCAN": 0.4, "HSE06": 0.3, "PBEsol": 0.4}, "slopes_of_the_barrier": {"meV_per_%_of_biaxial_strain": {"(0 0 1)": {"r²SCAN": 148, "HSE06": 146, "PBEsol": 145}}, "meV_per_%_of_strain_under_uniaxial_stress": {"[1 0 0]": {"r²SCAN": 2, "HSE06": 8, "PBEsol": 1}, "[0 1 0]": {"r²SCAN": 77, "HSE06": 73, "PBEsol": 71}}}, "classical_rates_with_an_assumed_prefactor_of_1e13_per_s": {"at_400_°C": {"log10_of_hops_per_s": {"r²SCAN": 3.4, "HSE06": 3.3, "PBEsol": 4.1}, "factor_at_1_GPa_of_pressure": {"r²SCAN": 0.96, "HSE06": 0.96, "PBEsol": 0.96}, "range_of_the_methods_in_decades": 0.8}}}, "agreement_of_the_methods": "Each of the defect's volumes and slopes has 3 methods. Of the 6 that aren't close to zero, they agree on every sign, and their range is a median 2% of the largest size.", "series_in_r²SCAN": {"hydrostatic_pressure": {"volume_change_%": [-1.5, 0.0, 1.5], "pressure_GPa": [3.79, 0.0, -3.44], "lowest_form": {"mean_distance_from_C_to_its_3_nearest_O_Å": [1.291, 1.292, 1.293]}, "saddle": {"mean_distance_from_C_to_its_3_nearest_O_Å": [1.295, 1.295, 1.295]}, "barrier_eV": [1.294, 1.286, 1.276]}, "biaxial_strain_on_(0 0 1)": {"strain_%": [-2.0, -1.0, 0.0, 1.0, 2.0], "stress_GPa": [-8.91, -4.21, 0.0, 3.72, 6.98], "volume_change_per_unit_strain": 1.39, "lowest_form": {"mean_distance_from_C_to_its_3_nearest_O_Å": [1.29, 1.291, 1.292, 1.293, 1.294]}, "saddle": {"mean_distance_from_C_to_its_3_nearest_O_Å": [1.292, 1.294, 1.295, 1.296, 1.296]}, "barrier_eV": [0.972, 1.134, 1.286, 1.434, 1.585]}, "uniaxial_stress_along_[1 0 0]_unless_another_is_named": {"strain_%": [-1.0, 0.0, 1.0], "stress_GPa": [-2.09, 0.0, 2.06], "volume_change_per_unit_strain": 0.37, "lowest_form": {"direction": ["[0 1 0]", null, "[1 0 0]"], "mean_distance_from_C_to_its_3_nearest_O_Å": [1.292, 1.292, 1.293]}, "saddle": {"direction": ["[0 1 0]", null, "[1 0 0]"], "mean_distance_from_C_to_its_3_nearest_O_Å": [1.294, 1.295, 1.294]}, "barrier_eV": [1.291, 1.286, 1.369]}}, "run_times": ["r²SCAN relaxation and search for lower states of the perfect supercell, in the DFT code (144 atoms): 155 s on 8 vCPUs (Intel Xeon).", "r²SCAN relaxation and search for lower states, in the DFT code (145 atoms): 166 s on 8 vCPUs (Intel Xeon).", "r²SCAN relaxations and searches for lower states under strain of the perfect supercell, in the DFT code, 4 runs (144 atoms): 183 to 333 s each on 8 vCPUs (AMD EPYC).", "r²SCAN relaxations and searches for lower states under strain, in the DFT code (145 atoms): 2,985 s on 8 vCPUs (Intel Xeon).", "r²SCAN saddle search and search for lower states, in the DFT code (145 atoms): 591 s on 8 vCPUs (AMD EPYC).", "r²SCAN saddle searches and searches for lower states under strain, in the DFT code (145 atoms): 3,212 s on 8 vCPUs (Intel Xeon).", "HSE06 relaxation and search for lower states of the perfect supercell, in the DFT code (144 atoms): 21 s on one H200.", "HSE06 relaxation and search for lower states, in the DFT code (145 atoms): 1,096 s on 16 vCPUs (AMD EPYC 9755).", "HSE06 saddle search and search for lower states, in the DFT code (145 atoms): 621 s on 16 vCPUs (AMD EPYC).", "PBEsol relaxation and search for lower states of the perfect supercell, in the DFT code (144 atoms): 51 s on 8 vCPUs (AMD EPYC).", "PBEsol relaxation and search for lower states, in the DFT code (145 atoms): 153 s on 8 vCPUs (Intel Xeon).", "PBEsol saddle search and search for lower states, in the DFT code (145 atoms): 141 s on 8 vCPUs (AMD EPYC)."]}